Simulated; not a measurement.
{"series": "Core levels of the products of the adsorption of the compounds MH4 on bare RuAl(110)", "what_changes": "the central atom M", "about": "These values are gathered from the members' own records, and the series may have further members that aren't given here. A pair of members is compared in the methods that have both. The methods disagree on it if two put it in opposite orders, each by more than any stated margin, and it's otherwise too close to tell if one is within that margin. Signs are counted likewise. A percentage is null where the mean size is within the margin. Agreement between methods doesn't show that they're right.", "quantities": [{"quantity": "shift of the named atom's line from the free molecule's, in eV", "methods_and_checks": ["Plane-wave PAW DFT in VASP 6.6.1, as the difference of total energies with and without a core hole, corrected on a surface for the hole's periodic images. Each functional takes the same structure, which r²SCAN+rVV10 in our DFT code relaxed, mostly from a learned potential's proposal. Each element's binding energies are tied to one measured line, so the functionals' agreement on their size shows little, and it's their changes between members that test them. The runs have a frozen core, and on our test molecules r²SCAN's 2p shifts of Al, Si, P and S were on average 6 to 7% larger than all-electron PySCF's, by up to 0.6 eV, and some metals' were off by as large a share or more. A small shift whose initial- and final-state parts nearly cancel can be off by a larger one. A member with unlike atoms of an element gives the sort that its note names. Unless the quantity names an element, that atom can be of another element from one member to the next, as the one that binds comes first. Outside metals each face has its own zero, its vacuum level, so a change of binding energy between faces includes that of their potentials, and spectra wouldn't show it as it stands. Members can differ in their site and coverage, and their own records have the known errors."], "members": [{"member": "SiH4", "note": "2p3/2 of Si in SiH2, bonded to 2 H, and to 2 Ru of the surface; counted from free SiH4's Si bonded to 4 H; its sort is unchecked against measurements", "r²SCAN": -3.63, "RPBE": -3.7, "PBEsol": -3.44}, {"member": "GeH4", "note": "3d5/2 of Ge in GeH2, bonded to 2 H, and to 2 Ru of the surface; counted from free GeH4's Ge bonded to 4 H; its sort is unchecked against measurements", "r²SCAN": -3.63, "RPBE": -3.64, "PBEsol": -3.44}], "agreement": {"margin": 0.1, "all methods": {"on_each_member's_sign": {"agree": 2, "disagree": 0}, "on_each_pair's_order": {"agree": 0, "disagree": 0, "too_close_to_tell": 1}}, "RPBE against r²SCAN": {"on_each_member's_sign": {"agree": 2, "disagree": 0}, "on_each_pair's_order": {"agree": 0, "disagree": 0, "too_close_to_tell": 1}, "mean_difference": -0.04, "mean_absolute_difference_as_percent_of_the_mean_size": 1.1, "mean_absolute_difference_in_changes_between_members_as_percent_of_their_mean_size": null}, "PBEsol against r²SCAN": {"on_each_member's_sign": {"agree": 2, "disagree": 0}, "on_each_pair's_order": {"agree": 0, "disagree": 0, "too_close_to_tell": 1}, "mean_difference": 0.19, "mean_absolute_difference_as_percent_of_the_mean_size": 5.2, "mean_absolute_difference_in_changes_between_members_as_percent_of_their_mean_size": null}}}, {"quantity": "shift from the substrate's own line, of a surface atom that the species has changed, in eV", "methods_and_checks": ["Plane-wave PAW DFT in VASP 6.6.1, as the difference of total energies with and without a core hole, corrected on a surface for the hole's periodic images. Each functional takes the same structure, which r²SCAN+rVV10 in our DFT code relaxed, mostly from a learned potential's proposal. Each element's binding energies are tied to one measured line, so the functionals' agreement on their size shows little, and it's their changes between members that test them. The runs have a frozen core, and on our test molecules r²SCAN's 2p shifts of Al, Si, P and S were on average 6 to 7% larger than all-electron PySCF's, by up to 0.6 eV, and some metals' were off by as large a share or more. A small shift whose initial- and final-state parts nearly cancel can be off by a larger one. A member with unlike atoms of an element gives the sort that its note names. Unless the quantity names an element, that atom can be of another element from one member to the next, as the one that binds comes first. Outside metals each face has its own zero, its vacuum level, so a change of binding energy between faces includes that of their potentials, and spectra wouldn't show it as it stands. Members can differ in their site and coverage, and their own records have the known errors."], "members": [{"member": "SiH4", "note": "3d5/2 of surface Ru bonded to H, 6 Al and 4 Ru, and to Si of the species; its sort is unchecked against measurements", "r²SCAN": 0.27, "RPBE": 0.25, "PBEsol": 0.22}, {"member": "GeH4", "note": "3d5/2 of surface Ru bonded to H, 6 Al and 4 Ru, and to Ge of the species; its sort is unchecked against measurements", "r²SCAN": 0.23, "RPBE": 0.21, "PBEsol": 0.19}], "agreement": {"margin": 0.1, "all methods": {"on_each_member's_sign": {"agree": 2, "disagree": 0}, "on_each_pair's_order": {"agree": 0, "disagree": 0, "too_close_to_tell": 1}}, "RPBE against r²SCAN": {"on_each_member's_sign": {"agree": 2, "disagree": 0}, "on_each_pair's_order": {"agree": 0, "disagree": 0, "too_close_to_tell": 1}, "mean_difference": -0.02, "mean_absolute_difference_as_percent_of_the_mean_size": 8.0, "mean_absolute_difference_in_changes_between_members_as_percent_of_their_mean_size": null}, "PBEsol against r²SCAN": {"on_each_member's_sign": {"agree": 2, "disagree": 0}, "on_each_pair's_order": {"agree": 0, "disagree": 0, "too_close_to_tell": 1}, "mean_difference": -0.045, "mean_absolute_difference_as_percent_of_the_mean_size": 18.0, "mean_absolute_difference_in_changes_between_members_as_percent_of_their_mean_size": null}}}]}